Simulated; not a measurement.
{"material": "amorphous Bi₅₄La₂₆Hf₂₀ oxide", "nominal_atomic_percent": {"Bi": 20.77, "Hf": 7.69, "La": 10.0, "O": 61.54}, "how_its_cells_were_made": "The learned potential PET-MAD-S 1.6 cooled 6 melts of about 100 atoms (starting temperature 4300 to 4500 K) at 95 to 98 K/ps, with its pressure corrected to DFT's, to 45% of their starting temperature, and then to 300 K in a few ps. VASP, in r²SCAN+rVV10 without spin, then relaxed each glass's atoms and volume at 0 K. Springs kept the hot anions from pairing. So fast a quench leaves more disorder than a real glass has, and the composition may really crystallise or unmix.", "cells": 6, "density": {"method": "The volume that VASP's r²SCAN+rVV10 gave after the learned potential's quench.", "known_error": "It was 4% from the measured density (root mean square) in 45 oxide glasses and dense films.", "g_per_cm3": 7.89}, "thermal_conductivity": {"method": "Calculated by the harmonic theory of Allen and Feldman, in r²SCAN+rVV10 without spin, by our plane-wave PAW DFT code. That relaxed each cell's atoms again at its volume, to 0.003 eV/Å, and found its force constants by perturbation theory, at 500 eV and Γ. They were interpolated to 4×4×4 wavevectors, with the long-ranged forces of the Born charges. A mode's diffusivity sums its couplings to the others by the heat flux, and we gave that sum's delta function a Gaussian's standard deviation of 0.8 to 0.85 meV, which is four spacings of the lower half of the modes. The modes have Bose–Einstein statistics, and the structure is frozen at every temperature. Anharmonicity, the long free paths of sound waves, any electrons' heat and a film's interfaces are left out.", "known_error": "It usually reads low, and it failed its check on films. For about 55 bulk oxide glasses at room temperature, it gave a median 0.8 of the measured value, and 0.65 to 1.1 for eight in ten. About a quarter of those were measured as diffusivities, which we multiplied by our own heat capacities. For 19 oxide and nitride films the median was 0.8 too, but that range was 0.5 to 1.6, and it predicted the changes between one laboratory's films no better than assuming none. In–Zn and In–Ga–Zn oxides read 0.45 to 0.75, and no oxide of Hf or Zr could be checked. Other temperatures are nearly unchecked, and the cold values can be much lower still, as Si₃N₄'s was at 100 K.", "numerical_tests": "In tests on three to fourteen oxide cells each, other k-points, a higher cutoff or HSE06 moved the value at 300 K by under 2%. Twice the atoms moved Al₂O₃'s by 2%, and SiO₂'s by −1 ± 8%. VASP's force constants, with our own sum, agreed within 3% in two cells.", "cautions": ["Some of these results are doubtful; see the notes after them."], "at_300_k_w_per_m_k": 0.557, "its_standard_error_over_the_cells": 0.01, "by_cell_at_300_k_w_per_m_k": {"1": 0.587, "2": 0.535, "3": 0.518, "4": 0.575, "5": 0.567, "6": 0.562}, "thermal_diffusivity_at_300_k_mm2_per_s": 0.275, "by_temperature_w_per_m_k": {"100 K": 0.305, "150 K": 0.404, "200 K": 0.476, "250 K": 0.524, "300 K": 0.557, "400 K": 0.596, "500 K": 0.617, "600 K": 0.63}, "notes_on_the_results": {"cautions": ["In cell 2, the Bragg reflections are near or over our limit for a glass, so there may be some crystalline order.", "In cells 2 and 3, some interpolated modes away from Γ are imaginary, and are left out."]}}, "minimum_thermal_conductivity": {"method": "Cahill and Pohl's formula, for comparison, with the speeds of sound from Voigt's averages of VASP's r²SCAN+rVV10 elastic constants. For those a learned potential proposed how the ions follow a strain.", "known_error": "For about 75 oxides and nitrides, the value at 300 K was a median 1.0 times the measured one, and 0.7 to 1.6 for eight in ten. Such cells' Young's moduli average about a fifth under the measured ones, so the speeds are probably a tenth low.", "longitudinal_and_transverse_speeds_km_per_s": [3.16, 1.7], "at_300_k_w_per_m_k": 0.53, "at_high_temperature_w_per_m_k": 0.55}, "thermodynamics": {"method": "Our harmonic sums over the same r²SCAN+rVV10 modes of our DFT code, at constant volume.", "known_error": "They weren't checked against measurements. They leave out anharmonicity, expansion, the glass transition and the configurational entropy.", "heat_capacity_j_per_g_k": {"100 K": 0.135, "150 K": 0.182, "200 K": 0.216, "250 K": 0.24, "300 K": 0.256, "400 K": 0.276, "500 K": 0.287, "600 K": 0.293}, "vibrational_entropy_at_300_k_j_per_k_and_mole_of_atoms": 26.9, "zero_point_energy_mev_per_atom": 52.4}, "vibrations": {"method": "Our sums over the same harmonic r²SCAN+rVV10 modes and Allen–Feldman diffusivities of our DFT code, with the cells pooled. A participation ratio is 1 where all atoms share a mode's energy equally.", "known_error": "They weren't checked against measurements. In four cells of various glasses, VASP's wavenumbers agreed within about 5 cm⁻¹ (root mean square). So small a cell describes the lowest band poorly, and overstates a localised mode's participation ratio.", "columns": ["per cent of the modes", "their mean diffusivity in mm²/s", "per cent of the conductivity at 300 K", "their mean participation ratio at Γ", "per cent of the infrared intensity at Γ, by the Born charges of every cell"], "by_wavenumber_per_cm": {"0 to 50": [5.8, 0.442, 11.2, 0.22, 0.4], "50 to 100": [14.6, 0.29, 18.4, 0.26, 2.1], "100 to 150": [12.0, 0.251, 12.8, 0.31, 3.7], "150 to 200": [9.8, 0.213, 8.7, 0.32, 6.9], "200 to 250": [8.0, 0.241, 7.6, 0.32, 13.6], "250 to 300": [7.4, 0.281, 7.9, 0.29, 16.5], "300 to 350": [7.1, 0.291, 7.5, 0.28, 13.1], "350 to 400": [6.6, 0.287, 6.3, 0.26, 11.2], "400 to 450": [6.3, 0.287, 5.6, 0.25, 8.6], "450 to 500": [6.4, 0.281, 5.2, 0.26, 10.1], "500 to 550": [5.4, 0.28, 4.0, 0.26, 5.7], "550 to 600": [4.4, 0.284, 3.0, 0.24, 4.3], "600 to 650": [3.2, 0.201, 1.4, 0.16, 1.9], "650 to 700": [1.7, 0.072, 0.2, 0.1, 1.1], "700 to 750": [0.8, 0.029, 0.0, 0.05, 0.5], "750 to 800": [0.3, 0.033, 0.0, 0.04, 0.2], "800 to 850": [0.1, 0.008, 0.0, null, 0.0]}}, "dielectric_response": {"method": "Perturbation theory in r²SCAN+rVV10 by our DFT code, on a shifted 2×2×2 mesh, with the ions' part from the harmonic modes at Γ. One soft mode can dominate that part in a cell, so these are medians over every cell.", "known_error": "These weren't themselves checked against measurements. In 356 oxide cells both constants were a median 2% above those of a method in VASP, whose static constant erred by about 25% against measured oxides. That one was 1.6 to 1.8 times too high for five of nine films with much La or Zr, and only 0.4 to 0.6 of the four highest measured constants, those of Nb₂O₅, SrTa₂O₆, LaLuO₃ and a bismuth borate.", "electronic_dielectric_constant": 4.72, "static_dielectric_constant": 24.1, "mean_born_charges_e": {"Bi": 3.72, "Hf": 4.96, "La": 4.21, "O": -2.56}}, "run_times": ["r²SCAN+rVV10 relaxation, perturbation theory with a field and Allen–Feldman sums in our DFT code, 6 runs (96 to 104 atoms): 798 to 1,015 s each on 16 vCPUs (AMD EPYC)."]}